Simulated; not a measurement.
{"formula": "Ag3PS4", "space_group": "Pmn2_1", "property": "core-level shift in X-ray photoemission", "of": {"line": "Ag 3d", "reference": "silver, in space group 225"}, "method": {"name": "r²SCAN without spin–orbit coupling, with a core electron taken out of one atom in a supercell of 32 atoms, and the valence electrons relaxed (ΔSCF). Our own script subtracts the reference crystal's result", "program": "VASP 6.6.1, with our DFT code and pydefect 0.10.1 for a charged supercell's images", "known_error": "In our tests on 31 lines of mostly covalent crystals with a gap and no oxygen or halogen, it missed the measured shifts by 0.3 eV on average, usually too high, and by about 0.9 in diamond, AlN and ZnS, while in ionic oxides most shifts were about 1 eV too high."}, "notes": ["The hole leaves the supercell charged. The screening part includes a correction of +0.37 eV for its periodic images, with the electrons' permittivity of 6.4 to 6.6 that our DFT code gives in r²SCAN.", "Counted from the valence band's top, as the known error's measurements of such crystals are too, a shift tells as much of that top as of the atom's charge. Counted from the Fermi level, as most spectra are, the line would lie higher by up to that top's real distance from the conduction band. The top is r²SCAN's, whose error differs between kinds of state, so a small shift between two crystals with unlike tops may be the functional's.", "The sites of Ag are numbered as the structure lists them, and a value without a site is the mean over its atoms.", "A positive shift is a higher binding energy than the reference's. The initial-state part is from the level's depth in the ground state, and the screening part is positive where the hole is screened less well than in the reference. Satellites, vibrations and surfaces are left out.", "The level's depth is from the crystal's own cell, and the screening part from two runs of the supercell with the same settings, with the hole and without. There the hole's atom is a species of its own, and the others may have softer PAW files.", "The reference was calculated at its measured structure.", "The remaining notes are on the crystal's structure and ground state.", "r²SCAN puts Cu's and Ag's filled d levels too high, so such a compound's gap is typically 0.6 to 1.1 eV too narrow, and can close."], "structure": {"cell": {"a": 7.638, "b": 6.907, "c": 6.51}, "sites": [["Ag", "2a", 0, 0.1479, 0], ["Ag", "4b", 0.2234, 0.2996, 0.4452], ["P", "2a", 0, 0.8054, 0.4688], ["S", "2a", 0, 0.0763, 0.6011], ["S", "2a", 0, 0.8084, 0.1543], ["S", "4b", 0.2202, 0.6568, 0.567]], "relaxed_in": "r²SCAN", "starting_structure": "a measured one from the Crystallography Open Database"}, "values": {"binding_energy_from_the_valence_band_top_eV": 367.63, "binding_energy_shift_eV": -0.67, "initial_state_part_eV": -1.58, "screening_part_eV": 0.91, "binding_energy_from_the_valence_band_top_by_site_eV": {"Ag1": 367.65, "Ag2": 367.62}, "binding_energy_shift_by_site_eV": {"Ag1": -0.65, "Ag2": -0.68}, "initial_state_part_by_site_eV": {"Ag1": -1.59, "Ag2": -1.58}, "screening_part_by_site_eV": {"Ag1": 0.93, "Ag2": 0.9}, "counted_from": "the valence band's top", "reference_counted_from": "the Fermi level"}, "ground_state": {"method": "r²SCAN", "program": "our DFT code", "energy_above_hull_meV_per_atom": 0, "magnetic_order": "none"}, "run_times": {"this_property": ["Our DFT code, r²SCAN DFPT permittivity and Born charges with their ground state (16 atoms, 54 k-points, 360-point k-mesh for the field's response in a reduced basis): 10 min on 16 vCPUs (Intel Xeon).", "pydefect, image-charge correction: 2 s on 4 vCPUs (AMD EPYC).", "Its runs, timed or not, include those on its reference."]}}